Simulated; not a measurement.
{"formula": "Cs2PtSe2", "space_group": "Immm", "property": "band gap", "method": {"name": "HSE06, without phonons or spin–orbit coupling, but for the values that name the coupling", "program": "dft", "known_error": "In our tests on nine compounds of Pd, Pt or Ir without moments, none an oxide, fluoride or chloride, HSE06 missed the measured gap by 0.3 eV on average, either way."}, "notes": ["HSE06's band edges were sought on its k-mesh, at points where the ground state's bands lie at or near their edges, and where its own levels pointed to a narrower gap. So a place that symmetry doesn't fix is usually taken from those bands, and is only rough.", "The change that spin–orbit coupling makes to the gap is from HSE06 made self-consistent with it.", "Coordinates of k are in the reciprocal axes of the conventional cell."], "caution": "The crystal's structure or ground state is in some doubt; see the notes after the results.", "values": {"band_gap_eV": 2.03, "gap_type": "indirect", "valence_top_at": "Γ", "conduction_bottom_at": "near k = (0.28, 0.56, 0)", "least_direct_gap_eV": 2.53, "least_direct_gap_at": "zone-boundary point k = (0.5, 0.5, 0.5)", "band_gap_with_spin_orbit_eV": 2.03, "least_direct_gap_with_spin_orbit_eV": 2.49}, "structure": {"cell": {"a": 3.823, "b": 7.754, "c": 10.629}, "sites": [["Cs", "4i", 0, 0, 0.3043], ["Pt", "2b", 0, 0.5, 0.5], ["Se", "4g", 0, 0.2074, 0]], "relaxed_in": "r²SCAN+rVV10", "starting_structure": "a calculated one, made by putting other elements into a structure from the Materials Project or the Crystallography Open Database and relaxing it with the learned potential PET-OMat"}, "ground_state": {"method": "r²SCAN+rVV10", "program": "dft", "energy_above_hull_meV_per_atom": 0, "band_gap_eV": 1.25, "band_gap_with_spin_orbit_eV": 1.23, "magnetic_order": "none"}, "notes_on_the_results": {"notes": ["The remaining notes are on the crystal's structure and ground state.", "Learned potentials relaxed some other structures of this formula and put them higher, and DFT didn't calculate them, so one may still be lower."]}, "run_times": {"this_property": ["HSE06 single point with band energies, 2 runs (5 atoms, bands at 2 k-points): 8 s (45 k-points) and 21 s (128 k-points) on 16 vCPUs.", "HSE06+SOC single point with band energies (5 atoms, 45 k-points, bands at 2 k-points): 40 s on 16 vCPUs (AMD EPYC).", "Together these used 18 vCPU-minutes."]}}